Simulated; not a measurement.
{"formula": "CsBiCuF6", "space_group": "P1", "property": "band gap", "method": {"name": "HSE06, without phonons or spin–orbit coupling, but for the values that name the coupling", "program": "dft", "known_error": "In our tests on 44 magnetic insulators of 3d metals, HSE06 missed the measured gap, mostly an edge of absorption, by 0.7 eV on average, and was usually too wide."}, "notes": ["The least direct gap is taken within one spin.", "Excitations within a partly filled d shell can absorb light far below this gap.", "That is with the moments along c, and is only an estimate, since a magnet's band edges may be other states in the two methods.", "Coordinates of k are in the reciprocal axes of the conventional cell.", "The remaining notes are on the crystal's structure and ground state.", "r²SCAN can choose the wrong magnetic order, or give one to a crystal that really has none."], "caution": "The crystal's structure or ground state is in some doubt; see the notes after the results.", "structure": {"cell": {"a": 5.459, "b": 5.782, "c": 6.037, "alpha": 89.7, "beta": 88.34, "gamma": 67.25}, "sites": [["Cs", "1a", 0, 0, 0], ["Bi", "1a", 0.6805, 0.6542, 0.4933], ["Cu", "1a", 0.3169, 0.3007, 0.4381], ["F", "1a", 0.0328, 0.2546, 0.5879], ["F", "1a", 0.0504, 0.5137, 0.2445], ["F", "1a", 0.3026, 0.66, 0.6207], ["F", "1a", 0.5108, 0.8926, 0.2258], ["F", "1a", 0.5648, 0.0693, 0.6289], ["F", "1a", 0.5884, 0.3859, 0.2883]], "relaxed_in": "r²SCAN", "starting_structure": "a calculated one from the Alexandria database"}, "values": {"band_gap_eV": 4.91, "gap_type": "indirect", "valence_top_at": "zone-boundary point k = (0.5, 0.5, 0.5)", "conduction_bottom_at": "zone-boundary point k = (0.5, 0, 0.5)", "least_direct_gap_eV": 5.01, "least_direct_gap_at": "zone-boundary point k = (0.5, 0, 0.5)", "band_gap_with_spin_orbit_eV": 4.89, "sizes_of_the_largest_moments_within_atomic_spheres_μB": {"Cu": 0.81}}, "ground_state": {"method": "r²SCAN", "program": "dft", "energy_above_hull_meV_per_atom": 64, "band_gap_eV": 1.91, "band_gap_with_spin_orbit_eV": 1.89, "magnetic_order": "ferromagnetic", "kind_of_order_is_decided_in_this_method": false}, "notes_on_the_results": {"notes": ["Both edges belong to the minority spin.", "The gap with spin–orbit coupling is HSE06's, less the 0.02 eV that the coupling takes from the gap in r²SCAN on this structure.", "The remaining notes are on the crystal's structure and ground state.", "The crystal's relaxation moved far from the starting structure.", "The magnetic order is undecided, since the lowest states are too close to rank with confidence.", "The gap depends on the order: in r²SCAN and on the same k-points, another state, with opposed spins and no net moment, has a gap that is 0.09 eV wider."]}, "run_times": {"this_property": ["HSE06 single point with band energies (9 atoms, 48 k-points, bands at 4 k-points, spin-polarised): 65 s on 16 vCPUs (Intel Xeon)."]}}